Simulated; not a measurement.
{"material": "amorphous Si₈₀Ca₂₀ oxynitride with 44% N", "nominal_atomic_percent": {"Ca": 8.08, "N": 26.23, "O": 33.38, "Si": 32.32}, "how_its_cells_were_made": "The learned potential PET-MAD-S 1.6 cooled 6 melts of about 99 atoms (starting temperature 3700 to 4200 K) at 82 to 92 K/ps, with its pressure corrected to DFT's, to 45% of their starting temperature, and then to 300 K in a few ps. VASP, in r²SCAN+rVV10 without spin, then relaxed each glass's atoms and volume at 0 K. Springs kept the hot anions from pairing. So fast a quench leaves more disorder than a real glass has, and the composition may really crystallise or unmix.", "cell": "Number 2 of 6. One cell's values scatter about the glass's.", "atoms_in_the_cell": {"Ca": 8, "N": 26, "O": 33, "Si": 32}, "structure": {"method": "A learned potential's quench, last relaxed in r²SCAN+rVV10 by our DFT code.", "cubic_cell_side_angstrom": 10.624, "positions_angstrom": {"Ca": [[4.45, 0.19, 7.18], [8.5, 8.51, 1.93], [4.7, 5.35, 4.4], [2.4, 8.1, 4.86], [5.53, 6.62, 7.69], [10.44, 0.32, 8.96], [4.91, 7.77, 1.29], [6.79, 2.77, 4.02]], "N": [[1.08, 4.36, 6.94], [0.53, 0.43, 4.34], [0.39, 8.39, 8.95], [1.97, 3.3, 0.77], [4.59, 3.06, 5.25], [9.44, 8.76, 6.76], [8.08, 0.67, 7.08], [3.2, 0.65, 4.21], [6.8, 2.56, 8.63], [6.6, 7.7, 3.44], [2.32, 1.76, 6.32], [8.83, 3.58, 7.11], [3.66, 5.0, 2.21], [8.83, 1.93, 4.7], [3.07, 9.45, 8.52], [9.77, 6.36, 7.3], [8.52, 0.79, 9.94], [0.01, 1.54, 6.93], [9.08, 6.12, 2.82], [0.78, 5.19, 2.53], [4.24, 2.43, 8.09], [2.16, 7.1, 7.07], [5.77, 1.58, 0.1], [7.2, 5.39, 8.84], [2.15, 2.86, 3.58], [6.77, 9.47, 0.67]], "O": [[0.18, 7.15, 4.69], [1.04, 2.86, 9.01], [2.16, 5.25, 9.22], [9.36, 0.04, 2.44], [1.84, 0.71, 1.87], [2.05, 8.84, 0.36], [1.99, 0.72, 10.05], [0.06, 7.38, 1.06], [10.11, 9.78, 0.39], [10.02, 4.75, 5.04], [8.25, 6.79, 5.2], [3.68, 8.84, 3.04], [6.35, 10.3, 8.7], [6.01, 5.73, 0.86], [5.84, 3.34, 1.99], [7.93, 1.71, 1.75], [4.74, 3.92, 10.31], [7.72, 3.84, 0.33], [6.82, 8.78, 6.27], [4.22, 10.07, 0.33], [6.8, 4.98, 3.96], [5.34, 0.35, 2.47], [4.78, 7.36, 5.49], [10.57, 4.91, 10.61], [3.72, 4.96, 7.05], [5.28, 9.89, 4.81], [8.56, 6.32, 0.43], [6.12, 4.32, 6.81], [5.64, 7.84, 9.51], [8.57, 9.91, 4.67], [10.45, 1.75, 0.68], [1.46, 9.65, 6.49], [8.24, 8.35, 9.11]], "Si": [[3.2, 2.27, 4.88], [9.61, 7.32, 5.86], [1.24, 2.71, 7.36], [4.33, 10.23, 3.51], [1.28, 4.15, 10.06], [9.14, 0.76, 0.89], [5.24, 2.61, 9.42], [9.52, 7.83, 8.23], [5.63, 0.08, 0.87], [10.42, 5.7, 3.8], [6.9, 2.61, 0.94], [2.88, 9.93, 10.09], [9.03, 1.99, 6.37], [1.09, 0.55, 5.97], [8.15, 9.76, 6.25], [7.37, 5.37, 10.48], [10.03, 4.77, 6.69], [1.76, 1.15, 3.38], [10.02, 5.86, 1.26], [0.48, 8.56, 0.07], [5.94, 8.35, 4.88], [2.23, 5.51, 7.58], [4.64, 3.54, 6.89], [1.83, 8.54, 7.85], [7.61, 6.33, 3.74], [2.16, 4.14, 2.32], [1.43, 1.68, 0.64], [4.92, 4.5, 1.22], [7.45, 0.97, 8.72], [7.35, 4.01, 7.93], [6.77, 8.95, 9.66], [9.43, 0.54, 4.0]]}}, "density": {"method": "The volume that VASP's r²SCAN+rVV10 gave after the learned potential's quench.", "known_error": "It was 4% from the measured density (root mean square) in 45 oxide glasses and dense films.", "g_per_cm3": 2.92}, "thermal_conductivity": {"method": "Calculated by the harmonic theory of Allen and Feldman, in r²SCAN+rVV10 without spin, by our plane-wave PAW DFT code. That relaxed the cell's atoms again at its volume, to 0.003 eV/Å, and found its force constants by perturbation theory, at 500 eV and Γ. They were interpolated to 4×4×4 wavevectors, with the long-ranged forces of the Born charges. A mode's diffusivity sums its couplings to the others by the heat flux, and we gave that sum's delta function a Gaussian's standard deviation of 1.6 meV, which is four spacings of the lower half of the modes. The modes have Bose–Einstein statistics, and the structure is frozen at every temperature. Anharmonicity, the long free paths of sound waves, any electrons' heat and a film's interfaces are left out.", "known_error": "It usually reads low, and it failed its check on films. For about 55 bulk oxide glasses at room temperature, it gave a median 0.8 of the measured value, and 0.65 to 1.1 for eight in ten. About a quarter of those were measured as diffusivities, which we multiplied by our own heat capacities. For 19 oxide and nitride films the median was 0.8 too, but that range was 0.5 to 1.6, and it predicted the changes between one laboratory's films no better than assuming none. In–Zn and In–Ga–Zn oxides read 0.45 to 0.75, and no oxide of Hf or Zr could be checked. Other temperatures are nearly unchecked, and the cold values can be much lower still, as Si₃N₄'s was at 100 K.", "at_300_k_w_per_m_k": 1.07, "along_x_y_and_z_at_300_k_w_per_m_k": [1.02, 1.05, 1.15], "by_temperature_w_per_m_k": {"100 K": 0.455, "150 K": 0.686, "200 K": 0.855, "250 K": 0.979, "300 K": 1.07, "400 K": 1.2, "500 K": 1.28, "600 K": 1.33}}, "dielectric_response": {"method": "Perturbation theory in r²SCAN+rVV10 by our DFT code, on a shifted 2×2×2 mesh, with the ions' part from the harmonic modes at Γ. One soft mode can dominate that part in a cell.", "known_error": "These weren't themselves checked against measurements. In 356 oxide cells both constants were a median 2% above those of a method in VASP, whose static constant erred by about 25% against measured oxides. That one was 1.6 to 1.8 times too high for five of nine films with much La or Zr, and only 0.4 to 0.6 of the four highest measured constants, those of Nb₂O₅, SrTa₂O₆, LaLuO₃ and a bismuth borate.", "electronic_dielectric_constant": 3.24, "static_dielectric_constant": 8.73, "mean_born_charges_e": {"Ca": 2.43, "N": -2.26, "O": -1.92, "Si": 3.21}}, "run_times": ["r²SCAN+rVV10 relaxation, perturbation theory with a field and Allen–Feldman sums in our DFT code (99 atoms): 463 s on 16 vCPUs (AMD EPYC)."]}